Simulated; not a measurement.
{"material": "K₀.₅Ag₀.₅Nb₀.₇₅Sb₀.₂₅O₃/CaTiO₃ on SrTiO₃(001)", "family": "junctions of perovskite oxides", "design": {"substrate": "SrTiO3", "face": "001", "first": "K0.5Ag0.5Nb0.75Sb0.25O3", "second": "CaTiO3"}, "junction": "K₀.₅Ag₀.₅Nb₀.₇₅Sb₀.₂₅O₃/CaTiO₃ on SrTiO₃(001)", "structure": "perovskite", "substrate": "SrTiO₃", "face": "(001)", "method": {"program": "dft", "version": "0.2.0 for most permittivities and relaxations of superlattices", "settings": "PAW at 520 eV. Each layer is relaxed in r²SCAN as a strained bulk crystal. Its band edges are those of a dielectric-dependent hybrid, which is PBE0 with its share of exact exchange set once to the inverse of the layer's electronic permittivity in r²SCAN. r²SCAN adds the shifts from a finer k-mesh and from spin–orbit coupling. The potentials at the atoms of an r²SCAN superlattice line up the two layers, whose middles are held while the interfaces relax, and the barriers are the mean of its two interfaces'."}, "check_against_measurements": {"summary": "The barrier for holes was compared with five measured junctions (Schafranek et al., 2011; Treske et al., 2015; Baniecki et al., 2017; Kim et al., 2019; Hoffmann et al., 2026), which are too few for a verdict. Two of the five are photoemission values that their authors think 0.3 and 0.4 eV too small, and two more junctions were left out since laboratories disagree. Its mean error was 0.58 eV in a value, more than the measured values' mean size of 0.34 eV, and 0.43 eV in a change between two junctions, which beats predicting no change (0.73 eV) only through one of the five. Two barriers calculated as 1.1 eV were measured as 0.16 and 0.30 eV, and one calculated as −0.54 eV as 0.15 eV. HSE06, which hadn't been chosen beforehand, did better on the same five, with 0.37 eV in a value and 0.16 eV in a change. The barrier for electrons did worse than predicting no change, with a mean error of 1.2 eV on six junctions, whose values were derived from valence offsets and gaps, or from tunnelling fits that their authors call underestimates (Kim et al., 2017 and 2019; Cho et al., 2021). Alloys and the gaps are unchecked.", "properties": {"barrier for holes": {"bar": "missed, with too few cases, an error in a change of 0.43 eV, against a bar of 0.35 and 0.73 for predicting no change, and an error in a value of 0.58 eV, against a bar of 0.17", "least_change_taken_as_resolved": "0.75 eV"}}, "failed": {"barrier for electrons": "an error in a change of 0.83 eV, against a bar of 0.13 and 0.27 for predicting no change"}}, "warnings": "An alloy is one small ordered cell, the interfaces are undoped, and the atoms don't vibrate. Whether a layer could be grown, or would relax its strain, separate or take another structure, is untested. Each bulk layer keeps a centre of inversion, so a ferroelectric is calculated unpolarised. The superlattice's free planes can polarise. In five junctions with a titanate, barring their moves in the plane changed the r²SCAN line-up by up to 0.05 eV. Relaxed in the DFT code's r²SCAN, eleven alloys' lattice constants lay from 0.1% below to 0.8% above the interpolated ones, so an alloy's strains can be out by that much. Two B cations in equal amounts are in rock-salt order, whose gap may be far from a random alloy's. The layers share an AO plane at one interface and a BO₂ plane at the other, and the barriers are the mean of the two. Those planes leave no charge even where the cations' valences differ, so any electron gas is left out.", "definitions": "The barrier for electrons is the second layer's conduction edge less the first's, and that for holes is the first's valence edge less the second's. Of the four methods, the last is the result, and the only one that the check against measurements speaks of. The substrate only sets the lattice in the plane. Strain is positive under tension, against a lattice that in an alloy is interpolated linearly between calculated ones.", "barriers_from_the_first_layer_into_the_second_eV": {"r²SCAN": {"electrons": 0.388, "holes": 0.544}, "HSE06": {"electrons": 0.64, "holes": 0.376}, "dielectric-dependent hybrid": {"electrons": 0.551, "holes": 0.387}, "that hybrid with spin–orbit coupling": {"electrons": 0.551, "holes": 0.426}}, "calculated_alignment": "straddling (type I)", "layers": [{"material": "K₀.₅Ag₀.₅Nb₀.₇₅Sb₀.₂₅O₃", "is_an_ordered_model_of_an_alloy": true, "strains_along_the_cell_vectors_in_the_plane_percent": [-1.23, -1.23], "principal_strains_in_the_plane_percent": [-1.23, -1.23], "strain_along_the_growth_percent": 0.8, "mean_bonds_A": {"Nb–O": 1.98, "Sb–O": 1.975}, "mean_B_O_B_angles_degrees": {"in the plane": 167.0, "across the plane": 168.8}, "electronic_permittivity_r2scan": 5.54, "share_of_exact_exchange": 0.18, "orbitals_of_the_edges_r2scan": {"valence": {"O 2p": 0.454, "Ag 4d": 0.544}, "conduction": {"Nb 4d": 0.985, "Ag 4d": 0.012}}, "gap_eV": {"r²SCAN": 1.759, "HSE06": 2.779, "dielectric-dependent hybrid": 2.904, "that hybrid with spin–orbit coupling": 2.857}, "structure_before_relaxing_A": {"symbols": ["O", "O", "O", "O", "O", "O", "O", "O", "O", "O", "O", "O", "Nb", "Nb", "Nb", "Sb", "K", "Ag", "K", "Ag"], "cell": [[5.524, 0.0, 0.0], [0.0, 5.524, 0.0], [0.0, 0.0, 7.969135]], "positions": [[1.2429, 1.5191, -0.199221], [4.0049, 1.2429, 0.199221], [1.5191, 4.2811, -0.199221], [4.2811, 4.0049, 0.199221], [0.276211, 0.0, 1.992284], [2.485789, 2.762, 1.992284], [1.2429, 1.5191, 4.183788], [4.0049, 1.2429, 3.785347], [1.5191, 4.2811, 4.183788], [4.2811, 4.0049, 3.785347], [-0.276211, 0.0, 5.976851], [3.038211, 2.762, 5.976851], [0.0, 0.0, 0.0], [2.762, 2.762, 0.0], [0.0, 0.0, 3.984567], [2.762, 2.762, 3.984567], [2.762, 0.0, 1.992284], [0.0, 2.762, 1.992284], [2.762, 0.0, 5.976851], [0.0, 2.762, 5.976851]]}, "structure_after_relaxing_A": {"symbols": ["O", "O", "O", "O", "O", "O", "O", "O", "O", "O", "O", "O", "Nb", "Nb", "Nb", "Sb", "K", "Ag", "K", "Ag"], "cell": [[5.524, 0.0, 0.0], [0.0, 5.524, 0.0], [0.001104, 0.000715, 7.973643]], "positions": [[1.25388, 1.511501, 7.777024], [4.009598, 1.249264, 0.013086], [1.515506, 4.275451, 7.960558], [4.271224, 4.013213, 0.196619], [0.105702, 0.150355, 1.992917], [2.577261, 2.6656, 1.99745], [1.265436, 1.505252, 4.194808], [4.026497, 1.264772, 3.972939], [1.498607, 4.259943, 4.000705], [4.259668, 4.019463, 3.778835], [5.419402, -0.149641, 5.980727], [2.947843, 2.859114, 5.976193], [0.0, -0.0, 0.0], [2.762, 2.762, 0.0], [0.000552, 0.000357, 3.986822], [2.762552, 2.762357, 3.986822], [2.782638, -0.027008, 1.99155], [0.012523, 2.739756, 1.984421], [2.742466, 0.027722, 5.982094], [-0.011419, 2.784959, 5.989223]]}}, {"material": "CaTiO₃", "is_an_ordered_model_of_an_alloy": false, "strains_along_the_cell_vectors_in_the_plane_percent": [2.28, 2.28], "principal_strains_in_the_plane_percent": [2.28, 2.28], "strain_along_the_growth_percent": -1.46, "mean_bonds_A": {"Ti–O": 1.975}, "mean_B_O_B_angles_degrees": {"in the plane": 156.4, "across the plane": 153.1}, "electronic_permittivity_r2scan": 5.69, "share_of_exact_exchange": 0.176, "orbitals_of_the_edges_r2scan": {"valence": {"O 2p": 0.993}, "conduction": {"O 2p": 0.022, "Ti 3d": 0.977}}, "gap_eV": {"r²SCAN": 2.691, "HSE06": 3.796, "dielectric-dependent hybrid": 3.841, "that hybrid with spin–orbit coupling": 3.834}, "structure_before_relaxing_A": {"symbols": ["O", "O", "O", "O", "O", "O", "O", "O", "O", "O", "O", "O", "Ti", "Ti", "Ti", "Ti", "Ca", "Ca", "Ca", "Ca"], "cell": [[5.524, 0.0, 0.0], [0.0, 5.524, 0.0], [0.0, 0.0, 7.535498]], "positions": [[1.2429, 1.5191, -0.188392], [4.0049, 1.2429, 0.188392], [1.5191, 4.2811, -0.188392], [4.2811, 4.0049, 0.188392], [0.276194, 0.0, 1.883874], [2.485806, 2.762, 1.883874], [1.2429, 1.5191, 3.956141], [4.0049, 1.2429, 3.579357], [1.5191, 4.2811, 3.956141], [4.2811, 4.0049, 3.579357], [-0.276194, 0.0, 5.651623], [3.038194, 2.762, 5.651623], [0.0, 0.0, 0.0], [2.762, 2.762, 0.0], [0.0, 0.0, 3.767749], [2.762, 2.762, 3.767749], [2.762, 0.0, 1.883874], [0.0, 2.762, 1.883874], [2.762, 0.0, 5.651623], [0.0, 2.762, 5.651623]]}, "structure_after_relaxing_A": {"symbols": ["O", "O", "O", "O", "O", "O", "O", "O", "O", "O", "O", "O", "Ti", "Ti", "Ti", "Ti", "Ca", "Ca", "Ca", "Ca"], "cell": [[5.524, 0.0, 0.0], [0.0, 5.524, 0.0], [0.0, 0.0, 7.526673]], "positions": [[1.194969, 1.569515, 7.216688], [3.956969, 1.192485, 0.309985], [1.567031, 4.331515, 7.216688], [4.329031, 3.954485, 0.309985], [0.437428, 0.104485, 1.881668], [2.324572, 2.866485, 1.881668], [1.194969, 1.569515, 4.073322], [3.956969, 1.192485, 3.453351], [1.567031, 4.331515, 4.073322], [4.329031, 3.954485, 3.453351], [5.086572, -0.104485, 5.645005], [3.199428, 2.657515, 5.645005], [0.0, -0.0, 0.0], [2.762, 2.762, 0.0], [0.0, -0.0, 3.763337], [2.762, 2.762, 3.763337], [2.803752, -0.211277, 1.881668], [-0.041752, 2.550723, 1.881668], [2.720248, 0.211277, 5.645005], [0.041752, 2.973277, 5.645005]]}}], "superlattice": {"thicknesses_A": {"CaTiO₃": 20.7, "K₀.₅Ag₀.₅Nb₀.₇₅Sb₀.₂₅O₃": 25.9}, "atoms_held": [1, 3, 6, 8, 11, 14, 17, 20, 23, 26, 29, 31, 34, 36, 39, 42, 45, 48, 51, 53, 56, 59, 63, 66, 70, 73, 76, 79, 82, 85, 89, 92, 95, 98, 102, 105, 108, 111, 115, 118], "structure_before_relaxing_A": {"symbols": ["O", "O", "O", "O", "O", "O", "O", "O", "O", "O", "O", "O", "O", "O", "O", "O", "O", "O", "O", "O", "O", "O", "O", "O", "O", "O", "O", "O", "O", "O", "O", "O", "O", "Ti", "Ti", "Ti", "Ti", "Ti", "Ti", "Ti", "Ti", "Ti", "Ti", "Ti", "Ca", "Ca", "Ca", "Ca", "Ca", "Ca", "Ca", "Ca", "Ca", "Ca", "Ca", "O", "O", "O", "O", "O", "O", "O", "O", "O", "O", "O", "O", "O", "O", "O", "O", "O", "O", "O", "O", "O", "O", "O", "O", "O", "O", "O", "O", "O", "O", "O", "O", "O", "O", "O", "O", "O", "O", "O", "Nb", "Nb", "Nb", "Nb", "Nb", "Nb", "Nb", "Nb", "Nb", "Nb", "Sb", "Sb", "Sb", "K", "K", "K", "Ag", "Ag", "Ag", "K", "K", "K", "K", "Ag", "Ag", "Ag"], "cell": [[5.524, 0.0, 0.0], [0.0, 5.524, 0.0], [0.003588, 0.002324, 46.61269]], "positions": [[1.198557, 1.571839, 46.302705], [1.194969, 1.569515, 7.216688], [1.194969, 1.569515, 14.743361], [3.956969, 1.192485, 7.836658], [3.956969, 1.192485, 15.363331], [1.570619, 4.333839, 46.302705], [1.567031, 4.331515, 7.216688], [1.567031, 4.331515, 14.743361], [4.329031, 3.954485, 7.836658], [4.329031, 3.954485, 15.363331], [0.437428, 0.104485, 1.881668], [0.437428, 0.104485, 9.408341], [0.437428, 0.104485, 16.935014], [2.324572, 2.866485, 1.881668], [2.324572, 2.866485, 9.408341], [2.324572, 2.866485, 16.935014], [1.194969, 1.569515, 4.073322], [1.194969, 1.569515, 11.599995], [1.194969, 1.569515, 19.126668], [3.956969, 1.192485, 3.453351], [3.956969, 1.192485, 10.980024], [3.956969, 1.192485, 18.506697], [1.567031, 4.331515, 4.073322], [1.567031, 4.331515, 11.599995], [1.567031, 4.331515, 19.126668], [4.329031, 3.954485, 3.453351], [4.329031, 3.954485, 10.980024], [4.329031, 3.954485, 18.506697], [5.086572, 5.419515, 5.645005], [5.086572, 5.419515, 13.171678], [3.199428, 2.657515, 5.645005], [3.199428, 2.657515, 13.171678], [3.199428, 2.657515, 20.698351], [0.0, 0.0, -0.0], [5.524, 5.524, 7.526673], [5.524, 5.524, 15.053346], [2.762, 2.762, 7.526673], [2.762, 2.762, 15.053346], [5.524, 5.524, 3.763337], [5.524, 5.524, 11.29001], [5.524, 5.524, 18.816683], [2.762, 2.762, 3.763337], [2.762, 2.762, 11.29001], [2.762, 2.762, 18.816683], [2.803752, 5.312723, 1.881668], [2.803752, 5.312723, 9.408341], [2.803752, 5.312723, 16.935014], [5.482248, 2.550723, 1.881668], [5.482248, 2.550723, 9.408341], [5.482248, 2.550723, 16.935014], [2.720248, 0.211277, 5.645005], [2.720248, 0.211277, 13.171678], [0.041752, 2.973277, 5.645005], [0.041752, 2.973277, 13.171678], [0.041752, 2.973277, 20.698351], [1.253052, 1.510965, 22.495142], [1.254156, 1.51168, 30.468785], [1.25526, 1.512395, 38.442428], [4.009874, 1.249443, 22.704847], [4.010978, 1.250158, 30.67849], [4.012082, 1.250873, 38.652133], [4.009598, 1.249264, 0.013086], [1.514678, 4.274915, 22.678676], [1.515782, 4.27563, 30.652319], [1.516886, 4.276345, 38.625962], [4.2715, 4.013392, 22.88838], [4.272604, 4.014107, 30.862023], [4.273708, 4.014822, 38.835666], [4.271224, 4.013213, 0.196619], [0.105978, 0.150534, 24.684678], [0.107082, 0.151249, 32.658321], [0.108186, 0.151964, 40.631964], [2.577537, 2.665779, 24.689211], [2.578641, 2.666494, 32.662854], [2.579745, 2.667209, 40.636497], [1.265712, 1.505431, 26.886569], [1.266816, 1.506146, 34.860212], [1.26792, 1.506861, 42.833855], [4.026773, 1.264951, 26.6647], [4.027877, 1.265666, 34.638343], [4.028981, 1.266381, 42.611986], [1.498883, 4.260122, 26.692466], [1.499987, 4.260837, 34.666109], [1.501091, 4.261552, 42.639752], [4.259944, 4.019642, 26.470596], [4.261048, 4.020357, 34.444239], [4.262152, 4.021072, 42.417882], [5.418574, 5.373823, 20.698845], [5.419678, 5.374538, 28.672488], [5.420782, 5.375253, 36.646131], [5.421886, 5.375968, 44.619774], [2.948119, 2.859293, 28.667954], [2.949223, 2.860008, 36.641597], [2.950327, 2.860723, 44.61524], [5.524276, 5.524179, 22.691761], [5.52538, 5.524894, 30.665404], [5.526484, 5.525609, 38.639047], [2.762276, 2.762179, 22.691761], [2.76338, 2.762894, 30.665404], [2.764484, 2.763609, 38.639047], [2.762, 2.762, -0.0], [5.524828, 5.524536, 26.678583], [5.525932, 5.525251, 34.652226], [5.527036, 5.525966, 42.625869], [2.762828, 2.762536, 26.678583], [2.763932, 2.763251, 34.652226], [2.765036, 2.763966, 42.625869], [2.782914, 5.497171, 24.683311], [2.784018, 5.497886, 32.656954], [2.785122, 5.498601, 40.630597], [0.012799, 2.739935, 24.676182], [0.013903, 2.74065, 32.649825], [0.015007, 2.741365, 40.623468], [2.741638, 0.027186, 20.700212], [2.742742, 0.027901, 28.673855], [2.743846, 0.028616, 36.647498], [2.74495, 0.029331, 44.621141], [5.512857, 2.785138, 28.680984], [5.513961, 2.785853, 36.654627], [5.515065, 2.786568, 44.62827]]}, "structure_after_relaxing_A": {"symbols": ["O", "O", "O", "O", "O", "O", "O", "O", "O", "O", "O", "O", "O", "O", "O", "O", "O", "O", "O", "O", "O", "O", "O", "O", "O", "O", "O", "O", "O", "O", "O", "O", "O", "Ti", "Ti", "Ti", "Ti", "Ti", "Ti", "Ti", "Ti", "Ti", "Ti", "Ti", "Ca", "Ca", "Ca", "Ca", "Ca", "Ca", "Ca", "Ca", "Ca", "Ca", "Ca", "O", "O", "O", "O", "O", "O", "O", "O", "O", "O", "O", "O", "O", "O", "O", "O", "O", "O", "O", "O", "O", "O", "O", "O", "O", "O", "O", "O", "O", "O", "O", "O", "O", "O", "O", "O", "O", "O", "O", "Nb", "Nb", "Nb", "Nb", "Nb", "Nb", "Nb", "Nb", "Nb", "Nb", "Sb", "Sb", "Sb", "K", "K", "K", "Ag", "Ag", "Ag", "K", "K", "K", "K", "Ag", "Ag", "Ag"], "cell": [[5.524, 0.0, 0.0], [0.0, 5.524, 0.0], [0.003588, 0.002324, 46.61269]], "positions": [[1.149795, 1.616271, 46.35618], [1.194969, 1.569515, 7.216688], [1.156783, 1.552008, 14.718438], [3.956969, 1.192485, 7.836658], [3.939742, 1.141593, 15.341808], [1.544559, 4.35991, 46.556885], [1.567031, 4.331515, 7.216688], [1.59692, 4.3156, 14.752539], [4.329031, 3.954485, 7.836658], [4.324489, 3.909558, 15.370938], [0.377464, 0.158967, 1.878459], [0.437428, 0.104485, 9.408341], [0.410956, 0.134091, 16.925863], [2.349168, 2.779844, 1.888076], [2.324572, 2.866485, 9.408341], [2.337996, 2.805654, 16.920475], [1.144539, 1.561009, 4.092022], [1.194969, 1.569515, 11.599995], [1.153131, 1.594292, 19.082423], [3.92774, 1.142268, 3.489004], [3.956969, 1.192485, 10.980024], [3.968257, 1.291665, 18.533498], [1.605583, 4.326113, 4.041472], [1.567031, 4.331515, 11.599995], [1.40589, 4.234384, 18.947993], [4.327486, 3.900683, 3.441671], [4.329031, 3.954485, 10.980024], [4.233302, 4.047086, 18.537081], [5.084377, 5.387347, 5.645217], [5.086572, 5.419515, 13.171678], [3.200468, 2.64943, 5.645592], [3.199428, 2.657515, 13.171678], [3.079229, 2.814696, 20.774296], [0.011251, -0.127257, -0.046492], [5.524, 5.524, 7.526673], [5.50437, 5.641089, 15.038314], [2.762, 2.762, 7.526673], [2.789796, 2.860131, 15.041096], [5.507569, 5.63751, 3.762442], [5.524, 5.524, 11.29001], [5.548146, 5.442215, 18.783889], [2.801189, 2.856093, 3.782665], [2.762, 2.762, 11.29001], [2.711206, 2.658319, 18.782318], [2.760353, 5.342939, 1.893635], [2.803752, 5.312723, 9.408341], [2.789927, 5.328311, 16.956724], [5.492396, 2.565539, 1.843197], [5.482248, 2.550723, 9.408341], [5.489067, 2.600149, 17.001696], [2.719699, 0.236377, 5.642039], [2.720248, 0.211277, 13.171678], [0.048936, 3.008843, 5.647602], [0.041752, 2.973277, 13.171678], [-0.01414, 2.934332, 20.645841], [1.176786, 1.575824, 22.410919], [1.254156, 1.51168, 30.468785], [1.227598, 1.551881, 38.42437], [3.941505, 1.165194, 22.760253], [4.010978, 1.250158, 30.67849], [4.01451, 1.27592, 38.66308], [3.948839, 1.254088, 0.263191], [1.533712, 4.266545, 22.606774], [1.515782, 4.27563, 30.652319], [1.544455, 4.316767, 38.624124], [4.374322, 3.900137, 22.910422], [4.272604, 4.014107, 30.862023], [4.265018, 4.034623, 38.839956], [4.265572, 4.048164, 0.319829], [0.138548, 0.135098, 24.694949], [0.107082, 0.151249, 32.658321], [0.127419, 0.155291, 40.632839], [2.544254, 2.670159, 24.712279], [2.578641, 2.666494, 32.662854], [2.551092, 2.666349, 40.629067], [1.270174, 1.494392, 26.909029], [1.266816, 1.506146, 34.860212], [1.28725, 1.49379, 42.850735], [4.034186, 1.265421, 26.662661], [4.027877, 1.265666, 34.638343], [4.037143, 1.259382, 42.584825], [1.493905, 4.251126, 26.723402], [1.499987, 4.260837, 34.666109], [1.509249, 4.25027, 42.676675], [4.253475, 4.023496, 26.478388], [4.261048, 4.020357, 34.444239], [4.273559, 4.012179, 42.392574], [5.323625, 5.356067, 20.778776], [5.413436, 5.37293, 28.678197], [5.420782, 5.375253, 36.646131], [5.378902, 5.390737, 44.626744], [2.958254, 2.854903, 28.672467], [2.949223, 2.860008, 36.641597], [3.0311, 2.833661, 44.58913], [5.515688, 5.624268, 22.700434], [5.52538, 5.524894, 30.665404], [5.537982, 5.444546, 38.662754], [2.798021, 2.832526, 22.704072], [2.76338, 2.762894, 30.665404], [2.749101, 2.691654, 38.61942], [2.708685, 2.68153, -0.080874], [5.52751, 5.51944, 26.693114], [5.525932, 5.525251, 34.652226], [5.531676, 5.520518, 42.659317], [2.763026, 2.757009, 26.68931], [2.763932, 2.763251, 34.652226], [2.772724, 2.75585, 42.594068], [2.779558, 5.48731, 24.716362], [2.784018, 5.497886, 32.656954], [2.792984, 5.479152, 40.636118], [0.039617, 2.751454, 24.729036], [0.013903, 2.74065, 32.649825], [-0.000515, 2.708654, 40.617482], [2.74308, 0.055811, 20.663369], [2.746429, 0.025307, 28.681905], [2.743846, 0.028616, 36.647498], [2.756751, 0.024175, 44.62143], [5.514955, 2.782272, 28.691781], [5.513961, 2.785853, 36.654627], [5.505794, 2.790461, 44.602795]]}}, "run_times": ["r²SCAN relaxation of a strained layer in the DFT code, 4 runs (20 atoms): 21 to 150 s each on 16 vCPUs (AMD EPYC, Intel Xeon).", "r²SCAN bands and permittivity of a strained layer in the DFT code, 2 runs (20 atoms): 64 to 239 s each on 16 vCPUs (AMD EPYC, Intel Xeon).", "r²SCAN, HSE06, dielectric-dependent hybrid and spin–orbit levels of a strained layer in the DFT code, 2 runs (20 atoms): 117 to 310 s each on 16 vCPUs (Intel Xeon).", "r²SCAN relaxation of the superlattice (120 atoms): 429 s on 16 vCPUs (Intel Xeon)."]}